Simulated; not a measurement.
{"formula": "BaGaGe", "space_group": "P6_3/mmc", "property": "vacancy", "of": {"defect": "Ge vacancy", "charge": 0}, "method": {"name": "r²SCAN supercell, relaxed in a fixed cell", "program": "dft", "known_error": "In 25 pure metals the vacancy's energy was 0.3 eV from the measured one on average and up to 1.1 eV off; no alloy or metallic compound was checked, and of magnetic compounds only two oxides, whose O vacancies were 0.3 and 0.9 eV too high."}, "notes": ["It is in a supercell of 84 atoms that repeats every 11.5 Å.", "Its cell was run without spin, so no moment was looked for.", "In the compound the chemical potential of Ge is at most its element's, and wherever it is lower, the vacancy costs less by as much."], "caution": "Some of these results are doubtful; see the notes after them.", "structure": {"cell": {"a": 4.33, "c": 20.593}, "sites": [["Ba", "2a", 0, 0, 0], ["Ba", "2b", 0, 0, 0.25], ["Ga", "4f", "1/3", "2/3", 0.1351], ["Ge", "4f", "1/3", "2/3", 0.6165]], "relaxed_in": "r²SCAN", "starting_structure": "a calculated one from the Materials Project"}, "values": {"formation_energy_with_its_atom_put_in_its_element_eV": 1.84, "the_same_with_no_atom_moved_eV": 2.08, "element_as": "Ge (space group Fd-3m)", "change_of_net_moment_muB": null}, "ground_state": {"method": "r²SCAN", "program": "dft", "energy_above_hull_meV_per_atom": 0, "magnetic_order": "none"}, "notes_on_the_results": {"notes": ["Another defect let the crystal relax to a form that is 3 meV per atom lower, so the crystal may be unstable, though in a metal so small a gain may come from the sampling of k-points.", "Relaxing moves the nearest atoms: 3 Ga by 0.09 Å inwards.", "The vacancy is set against the supercell relaxed without it, which lies 0.03 eV under the undistorted crystal. A learned potential (PET-OMat) gave DFT its first guess, and found no other low minimum by pushing the atoms around this vacancy.", "The remaining notes are on the crystal's structure and ground state.", "An estimate puts this formula's other structure higher. It rests on a stored DFT result in the DFT code's r²SCAN+rVV10, shifted by a fit to the scale of the DFT code's r²SCAN. Only the shift depends on a structure that a learned potential relaxed."]}, "run_times": {"this_property": ["The learned potential PET-OMat, relaxations of a supercell with a vacancy (83 atoms, 1 defect position): 51 s on 16 vCPUs (AMD EPYC).", "r²SCAN relaxation in a fixed cell, 2 runs (18 k-points, 6 steps): 2.2 min (84 atoms) and 2.6 min (83 atoms) on 16 vCPUs (AMD EPYC).", "r²SCAN single point, 2 runs (12 atoms): 17 s (126 k-points) and 33 s (525 k-points) on 4 vCPUs (AMD EPYC).", "r²SCAN single point, 3 runs: from 94 s (83 atoms, 18 k-points) to 3.6 min (83 atoms, 75 k-points) on 16 vCPUs (AMD EPYC), summing to 8.1 min.", "Together these used 3.7 vCPU-hours.", "Its runs, timed or not, include those on the perfect crystal, but not any shared ones behind its element's energy."]}}